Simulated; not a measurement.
{"formula": "Rb3Ir2H9", "space_group": "P6_3/mmc", "property": "spin–orbit splittings at the band edges", "method": {"name": "r²SCAN with spin–orbit coupling", "program": "dft", "known_error": "In our tests on 11 semiconductors with no atom heavier than tellurium, r²SCAN's split-off energies were typically 5% under the measured ones (in Carrier and Wei, arXiv:cond-mat/0403409), while its gaps are usually too narrow, and its spin splittings have had only one test against measurement (Sakano et al., arXiv:1205.3005)."}, "notes": ["The bands, and so the gap, were made self-consistent with spin–orbit coupling, with no atom moved.", "The crystal has an inversion, which with time reversal keeps every level twofold, so no band's spins are split.", "The remaining notes are on the crystal's structure and ground state.", "The gap in r²SCAN is typically 20 to 30% too narrow, by our tests."], "structure": {"cell": {"a": 5.959, "c": 14.922}, "sites": [["Rb", "2b", 0, 0, 0.25], ["Rb", "4f", "1/3", "2/3", 0.0859], ["Ir", "4f", "1/3", "2/3", 0.6656], ["H", "6h", 0.5347, 0.0694, 0.25], ["H", "12k", 0.2152, 0.4304, 0.5952]], "relaxed_in": "r²SCAN", "starting_structure": "a calculated one from the Alexandria database"}, "values": {"r²SCAN_gap_without_the_coupling_eV": 2.57, "r²SCAN_gap_with_the_coupling_eV": 2.51, "valence_top_at": "K", "conduction_bottom_at": "M", "valence_spin_splitting_meV": 0, "valence_spin_splitting_coefficient_α_eV_Å": 0, "conduction_spin_splitting_meV": 0, "conduction_spin_splitting_coefficient_α_eV_Å": 0}, "ground_state": {"method": "r²SCAN", "program": "dft", "energy_above_hull_meV_per_atom": 0, "magnetic_order": "none"}, "notes_on_the_results": {"notes": ["Without the coupling, neither edge is a threefold level that lies clear of the other bands, so no split-off energy is given."]}, "run_times": {"this_property": ["r²SCAN+SOC single point with band energies (28 atoms, 32 k-points, with a search for the band edges over many further k-points): 11 s on 16 vCPUs (AMD EPYC)."]}}